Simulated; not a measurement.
{"formula": "LaPd7As2", "space_group": "I4/mmm", "property": "orbital make-up of the electronic states", "method": {"name": "r²SCAN, with Löwdin's projections of the states", "program": "our DFT code", "known_error": "In our tests on 61 crystals, our DFT code and VASP agreed within 0.05 eV on a centre and 1 point on a share nine times in ten, but another choice of orbitals often changes a share by 10 to 60% of itself, and typically moves a centre by 0.1 eV, or by 0.3 for an early metal's d and 0.7 for a metal's p."}, "notes": ["Our DFT code projects the states on free atoms' orbitals, made orthogonal by Löwdin's method, and our own script averages over energy, so counts and shares are approximate.", "A shell's centre is the mean energy of the middle 80% of its filled states, over all its element's atoms, and its marks are the means around their 10% and 90% points. Its count includes its share of the bonds, so a formally empty shell has one too.", "Energies are from the Fermi level, and states are counted down to −12 eV, or −17 for La 5d, As 4s and As 4p. A shell may have gaps between its marks, so its centre is a mean and needn't be a level. Weight in a distant band can pull a mark far out, and the centre too.", "Densities of states are of both spins, and are converged to about 5%, except beside narrow peaks and in dips. Those at the Fermi level are averaged over about 0.1 eV, so beside a steep edge they take in its tail.", "The rest of the states lies in shells that aren't named, such as most elements' outer s, or in no orbital, as between the atoms. Most metals' empty p shells aren't projected on, so their neighbours' counts and shares take in part of that weight.", "The d shell of La is wide enough to take in part of the neighbours' states, so its weight in the filled states and at the Fermi level can be too high.", "The f shell of La is empty in the free atom, so its count is mixed in from other states, and its weight in the filled states and at the Fermi level depends much on the projection."], "structure": {"cell": {"a": 4.172, "c": 20.208}, "sites": [["La", "2a", 0, 0, 0], ["Pd", "2b", 0, 0, 0.5], ["Pd", "4d", 0, 0.5, 0.25], ["Pd", "8g", 0, 0.5, 0.1073], ["As", "4e", 0, 0, 0.3236]], "relaxed_in": "r²SCAN", "starting_structure": "a calculated one from the Alexandria database"}, "values": {"filled_shells": {"La 5d": {"electrons_per_atom": 2.1, "centre_eV": -3.16, "lower_mark_eV": -4.8, "upper_mark_eV": -0.9}, "La 4f": {"electrons_per_atom": 0.2, "centre_eV": -2.83, "lower_mark_eV": -4.2, "upper_mark_eV": -1.2}, "Pd 4d": {"electrons_per_atom": 9.2, "centre_eV": -3.19, "lower_mark_eV": -5.0, "upper_mark_eV": -1.8}, "As 4s": {"electrons_per_atom": 1.6, "centre_eV": -12.19, "lower_mark_eV": -12.9, "upper_mark_eV": -4.9}, "As 4p": {"electrons_per_atom": 3.5, "centre_eV": -4.87, "lower_mark_eV": -6.4, "upper_mark_eV": -0.9}}, "states_at_the_fermi_level_per_eV_per_atom": 0.41, "mean_states_per_eV_per_atom_in_ranges_from_the_fermi_level": {"−1.5 to 0 eV": 0.45, "−0.3 to 0 eV": 0.45, "0 to 0.3 eV": 0.33, "0 to 1.5 eV": 0.36}, "shares_at_the_fermi_level_percent": {"Pd 4d": 48, "As 4p": 27, "La 5d": 5, "As 4s": 3, "the rest": 17}, "states_at_the_fermi_level_per_eV_per_atom_of_its_element": {"La 5d": 0.22, "La 4f": 0.02, "Pd 4d": 0.28, "As 4s": 0.061, "As 4p": 0.55}}, "ground_state": {"method": "r²SCAN", "program": "our DFT code", "energy_above_hull_meV_per_atom": 76, "magnetic_order": "none"}, "notes_on_the_results": {"notes": ["Within 1.5 eV of the Fermi level the density of states, per eV and atom and averaged over about 0.1 eV, is highest (0.76) at −1.40 eV. Within 1.5 eV of the Fermi level it is lowest (0.25) at +1.10 eV."]}, "run_times": {"this_property": ["Our DFT code, r²SCAN single point with density of states (10 atoms, 9×9×9 k-mesh, 16×16×16 k-mesh for the density of states): 32 s on 16 vCPUs (AMD EPYC)."]}}